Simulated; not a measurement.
{"formula": "Cu3TaTe4", "space_group": "P-43m", "property": "effective masses", "method": {"name": "r²SCAN+rVV10 without spin–orbit coupling or phonons, as the bare bands' conductivity masses, averaged over each edge's carriers at 300 K", "program": "The DFT code and BoltzTraP2 26.3.1", "known_error": "In our tests against HSE06 with spin–orbit coupling, r²SCAN's mean masses were 8% off for the electrons of 12 semiconductors and 13% off for the holes of nine, which were mostly too light."}, "notes": ["The distance to the next band is the least at one k-point, among the states within 0.1 eV of the edge.", "Spin–orbit coupling on its heavy atoms can change the masses markedly.", "Spin–orbit coupling splits a degenerate valence top, and in our tests on nine cubic crystals made the holes' density-of-states mass 1.8 times lighter.", "The remaining notes are on the crystal's structure and ground state.", "r²SCAN+rVV10 puts Cu's and Ag's filled d levels too high, so such a compound's gap is typically 0.6 to 1.1 eV too narrow, and can close."], "structure": {"cell": {"a": 5.902}, "sites": [["Cu", "3c", 0, 0.5, 0.5], ["Ta", "1b", 0.5, 0.5, 0.5], ["Te", "4e", 0.2408, 0.2408, 0.2408]], "relaxed_in": "r²SCAN+rVV10", "starting_structure": "a calculated one from the Materials Project"}, "values": {"electron_mass_mₑ": 1.0, "electron_density_of_states_mass_mₑ": 2.3, "effective_density_of_conduction_states_at_300_K_per_cm3": 9e+19, "conduction_bottom_at": "X", "distance_to_the_next_conduction_band_eV": 0.37, "hole_mass_mₑ": 0.56, "hole_density_of_states_mass_mₑ": 1.2, "effective_density_of_valence_states_at_300_K_per_cm3": 3.3e+19, "valence_top_at": "R", "distance_to_the_next_valence_band_eV": 0.0}, "ground_state": {"method": "r²SCAN+rVV10", "program": "dft", "energy_above_hull_meV_per_atom": 0, "magnetic_order": "none"}, "notes_on_the_results": {"notes": ["Three bands meet at the valence top."]}, "run_times": {"this_property": ["r²SCAN+rVV10 single point with band energies, 2 runs (8 atoms, 54 k-points): 26 s (bands at 19 k-points) and 29 s (bands at 40 k-points) on 4 vCPUs.", "r²SCAN+rVV10 single point with band energies, 4 runs (8 atoms, 54 k-points): from 11 s (bands at 106 k-points) to 25 s (bands at 320 k-points) on 16 vCPUs (AMD EPYC), summing to 76 s.", "BoltzTraP2, band interpolation and Boltzmann transport (8 atoms, 6 bands, 294 irreducible k-points): 10 s on 4 vCPUs (AMD EPYC).", "Together these used 25 vCPU-minutes."]}}